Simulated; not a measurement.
{"formula": "CaAg2PdF6", "space_group": "C2/m", "property": "band gap", "method": {"name": "HSE06, without phonons or spin–orbit coupling, but for the values that name the coupling", "program": "dft", "known_error": "We have no test on such crystals, and in our tests on nine compounds of Pd, Pt or Ir without moments, none an oxide, fluoride or chloride, HSE06 missed the measured gap by 0.3 eV on average, either way."}, "notes": ["If this gap lies between the filled and the empty d levels of Pd, excitations within that shell can absorb light far below it.", "Coordinates of k are in the reciprocal axes of the conventional cell."], "structure": {"cell": {"a": 11.314, "b": 6.111, "c": 4.307, "beta": 101.25}, "sites": [["Ag", "4i", 0.2783, 0, 0.7938], ["Ca", "2a", 0, 0, 0], ["Pd", "2d", 0, 0.5, 0.5], ["F", "4i", 0.1857, 0, 0.2806], ["F", "8j", 0.088, 0.2749, 0.7771]], "relaxed_in": "r²SCAN", "starting_structure": "a calculated one from the Alexandria database"}, "values": {"band_gap_eV": 3.37, "gap_type": "direct", "valence_top_at": "zone-boundary point k = (0.5, 0.5, 0)", "conduction_bottom_at": "zone-boundary point k = (0.5, 0.5, 0)", "least_direct_gap_eV": 3.37, "band_gap_with_spin_orbit_eV": 3.33}, "ground_state": {"method": "r²SCAN", "program": "dft", "energy_above_hull_meV_per_atom": 72, "band_gap_eV": 1.66, "magnetic_order": "none"}, "notes_on_the_results": {"notes": ["The gap with spin–orbit coupling is HSE06's, less the 0.04 eV that the coupling takes from the gap in r²SCAN on this structure."]}, "run_times": {"this_property": ["HSE06 single point with band energies (10 atoms, 60 k-points, bands at 4 k-points): 14 s on 16 vCPUs (AMD EPYC).", "r²SCAN+SOC single point with band energies (10 atoms, 60 k-points, with a search for the band edges over many further k-points): 15 s on 16 vCPUs (AMD EPYC).", "Together these used 7.7 vCPU-minutes.", "Of these, the runs added for a study of the band edges with spin–orbit coupling (methods run: r²SCAN+SOC) used 4.0 vCPU-minutes.", "A calculation may also rest on runs that weren't added for it."]}}